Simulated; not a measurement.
{"formula": "Mg2CuAu5", "space_group": "Pbam", "property": "Bader charges", "method": {"name": "r²SCAN, with Bader's analysis of the density", "program": "our DFT code", "known_error": "In our tests on over 100 crystals, our DFT code's and VASP's mean charges of an element differed by 0.01 e in the median, and by about 0.3 e at most, in perchlorates, where our DFT code's match a calculation with all the electrons."}, "notes": ["A Bader charge is not an oxidation state: in a salt it's usually smaller, and in an alloy it also counts how the atoms share the space.", "Our own script averages the atoms' charges, and gives any maximum of the density on a bond between two like atoms of a non-metal or metalloid to those atoms.", "Electrons between the atoms, as in an electride, count as an atom's unless the density has a maximum there.", "The values leave out spin–orbit coupling."], "values": {"mean_charges_e": {"Mg": 1.64, "Cu": 0.23, "Au": -0.7}, "mean_basin_volumes_Å3": {"Mg": 5.5, "Cu": 12.5, "Au": 21.8}}, "structure": {"cell": {"a": 5.654, "b": 11.318, "c": 4.144}, "sites": [["Mg", "4g", 0.2178, 0.3667, 0], ["Cu", "2b", 0, 0, 0.5], ["Au", "2d", 0, 0.5, 0.5], ["Au", "4g", 0.2112, 0.1088, 0], ["Au", "4h", 0.0284, 0.7569, 0.5]], "relaxed_in": "r²SCAN", "starting_structure": "a calculated one from the Alexandria database"}, "ground_state": {"method": "r²SCAN", "program": "our DFT code", "energy_above_hull_meV_per_atom": 17, "magnetic_order": "none"}, "run_times": {"this_property": ["Our DFT code, r²SCAN single point with Bader charges (16 atoms, 378 k-points): 22 s on 16 vCPUs (AMD EPYC)."]}}